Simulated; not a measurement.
{"formula": "CeSi", "space_group": "Pnma", "property": "relaxed structure and ground state", "method": {"name": "PBEsol", "program": "VASP 6.6.1", "in_general": "The crystal is relaxed with density functional theory in VASP, a plane-wave PAW code, using PBEsol, a GGA functional, with spin. DFT starts from a learned potential's guess (PET-MAD or PET-OMat) where that lies near the starting structure, and from the starting structure too where the guess goes far. A few collinear magnetic orders are tried wherever a moment survives, and the relaxation keeps the starting symmetry unless such an order lowers it. All this is at 0 K, for perfectly ordered crystals, without zero-point energy, spin–orbit coupling, a Hubbard U or long-range dispersion forces. VASP gives the energies, forces and stresses, and our own optimiser moves the atoms and the cell, with the stress corrected for the finite cutoff."}, "notes": ["Ce's 4f electrons are in the valence. Functionals often place such levels poorly, and we haven't tested PBEsol on them."], "caution": "Some of these results are doubtful; see the notes after them.", "structure": {"cell": {"a": 8.113, "b": 3.838, "c": 5.738}, "sites": [["Ce", "4c", 0.1828, 0.25, 0.1161], ["Si", "4c", 0.0342, 0.25, 0.6242]], "relaxed_in": "PBEsol", "starting_structure": "a measured one from the Crystallography Open Database", "before_relaxation": {"space_group": "Pnma", "cell": {"a": 8.3, "b": 3.955, "c": 5.952}, "sites": [["Ce", "4c", 0.1794, 0.25, 0.113], ["Si", "4c", 0.0336, 0.25, 0.6205]]}}, "values": {"volume_Å3_per_atom": 22.34, "density_g_per_cm3": 6.25, "formation_energy_eV_per_atom": -0.635, "band_gap_eV": 0.0, "magnetic_order": "ferromagnetic", "net_spin_moment_μB_per_formula_unit": 0.54, "largest_atomic_spin_moment_μB": 0.44}, "measured": ["Measured at an unlisted temperature: a = 8.300 Å, b = 3.955 Å and c = 5.952 Å (Schobinger-Papamantellos and Buschow, Journal of Magnetism and Magnetic Materials 130, 242, 1994; COD 1528027). The relaxed volume is 8.6% smaller. In the measured cell, the relaxed fractional coordinates put every atom within 0.04 Å of its measured place."], "notes_on_the_results": {"notes": ["Relaxed CeSi: space group Pnma, 8 atoms in the primitive cell, 22.34 Å³ per atom, 6.25 g/cm³", "Neighbours: Ce has 7 Si at 2.99 to 3.17 Å and 8 Ce (4 at 3.62, 2 at 3.78 and 2 at 3.84 Å). Si has 2 Si at 2.45 Å (103° apart) and 7 Ce at 2.99 to 3.17 Å.", "Formation energy: −0.635 eV per atom, from fcc Ce (space group Fm-3m) and Si (space group Fd-3m).", "Magnetism: undecided, since the lowest states are too close to rank with confidence. One has opposed spins and no net moment, and the results here are for another, which is ferromagnetic, with a net moment of 0.54 μB per formula unit (μ₀M = 0.141 T). The moments within atomic spheres, whose radii are about 0.4 of each atom's shortest bond and so grow with it, are Ce 0.44 μB. DFT often gives a metal weak moments that the real one lacks, so these may not be real.", "This is the lowest state found from 14 collinear starts. On the structure relaxed from parallel spins, rougher runs with fewer k-points give the states these energies in meV per Ce, by the share of Ce–Ce pairs that are opposed: parallel, 0; half at 3.62 Å and half at 3.78 Å (0.2 μB on Ce), +1.5; half at 3.62 Å and none at 3.78 Å (0.3 μB on Ce), +2.3; none at 3.62 Å and all at 3.78 Å (0.2 μB on Ce), +3.7. With the full k-points, and relaxed only where that promised a gain, the best other state lies 2.7 meV per Ce higher. The list leaves out the state without moments, which lies at +3.7.", "Band gap (PBEsol): none, so it is a metal. The density of states at the Fermi level, averaged over about 0.1 eV, is 2.73 per eV per atom. Its spin polarisation is 47%, in favour of the majority spin."]}, "run_times": {"this_calculation": ["VASP, PBEsol single point, 12 runs (8 atoms): from 32 s (140 k-points, light settings) to 2.8 min (140 k-points, spin-polarised, light settings) on 16 vCPUs, summing to 18 min.", "VASP, PBEsol single point, 9 runs (16 atoms, spin-polarised): from 2.2 min (64 k-points, light settings) to 7.1 min (144 k-points) on 32 vCPUs, summing to 35 min.", "The learned potential PET-OMat, finite-difference Hessian to precondition DFT's relaxation (8 atoms): 7 s on 4 vCPUs (Intel Xeon).", "VASP, PBEsol relaxation (8 atoms, 108 k-points, spin-polarised, 5 steps): 4.4 min on 16 vCPUs (AMD EPYC).", "VASP, PBEsol single point with band energies (8 atoms, 288 k-points, bands at 137 k-points, spin-polarised): 4.1 min on 16 vCPUs (AMD EPYC).", "Together these used 26 vCPU-hours."]}}